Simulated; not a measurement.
{"formula": "InSbO4", "space_group": "P2_1/c", "property": "point defect", "of": {"defect": "Sn on In's site"}, "method": {"name": "r²SCAN supercell at one k-point, searched from several starting structures in PBEsol, corrected for its size, and set against HSE06's band edges", "program": "VASP 6.6.1, with our DFT code for the band edges and the permittivity, and pydefect 0.10.1 for the correction"}, "notes": ["Charges from +1 to −1 were calculated, in a supercell of 72 atoms whose images lie 9.6 Å apart. There, at one mean-value k-point, away from Γ, VASP relaxed ten defect structures with PBEsol, and then, with r²SCAN, the best at each charge that the defect held. A relaxation stops, often at its first step in the second functional, once it is predicted to gain under 4 meV more in the first or 8 meV in the second, and that gain is counted. One that runs out of steps may have up to 50 meV left. The size correction (after Kumagai and Oba) uses a static permittivity of 9.8 to 13.0 by axis.", "The remaining notes are on the crystal's structure and ground state.", "The gap of an oxide of Zn, Cd, In or tetravalent Sn in r²SCAN is often half the real one."], "caution": "Some of these results are doubtful; see the notes after them.", "structure": {"cell": {"a": 5.754, "b": 4.802, "c": 5.691, "beta": 111.22}, "sites": [["In", "2a", 0, 0, 0], ["Sb", "2d", 0.5, 0, 0.5], ["O", "4e", 0.1712, 0.1714, 0.3686], ["O", "4e", 0.3631, 0.7141, 0.6737]], "relaxed_in": "r²SCAN", "starting_structure": "a calculated one from the Alexandria database"}, "values": {"host_band_gap_eV": 2.74, "stable_charges": [1, 0], "transition_levels": [{"charges": "+1/0", "above_valence_band_eV": 2.71, "below_conduction_band_eV": 0.02, "kind": "shallow donor"}], "formation_energy_with_fermi_level_at_valence_band_top_eV": {"+1": -2.7, "0": 0.02}, "formation_energy_with_fermi_level_in_mid_gap_eV": -1.33, "growth_for_these_energies": {"favours_the_defect": "most", "chemical_potentials_from_elements_at_0_K_eV": {"Sn": -1.68, "In": -1.92}, "in_equilibrium_with": ["solid SbO₂ from the Materials Project", "solid SnO₂ from the Materials Project"]}}, "ground_state": {"method": "r²SCAN", "program": "our DFT code", "energy_above_hull_meV_per_atom": 0, "magnetic_order": "none"}, "notes_on_the_results": {"notes": ["Aligned by the mean electrostatic potential, HSE06's valence-band top lies 0.88 eV below r²SCAN's, and its conduction-band bottom 0.23 eV above r²SCAN's, whose gap is 1.62 eV with the supercell's settings. These values leave out spin–orbit coupling, which hardly changes the ground state's gap. Unless it is said below, a deep level stays put while those edges move, so its depth changes by that edge's shift.", "The level (+1/0) is shallow: no deeper state of its electron was found by a search that began in PBEsol, and a hydrogen-like model with a calculated band mass of 0.24 free-electron masses binds it by roughly 0.024 eV.", "At a charge of +1, it has 6 O at 2.05 to 2.14 Å, where In had 6 O at 2.13 to 2.21 Å.", "At a charge of −1 the extra electrons spread widely from each of the search's usual starting structures that settled in PBEsol, whose conduction band lies too low. So four distorted starting structures were relaxed again at a k-point where that band lies 0.90 eV higher. None gave a settled structure with those electrons localised in the gap. A DX centre isn't ruled out.", "O₂ is taken as no richer than at 1000 K and 1 bar, and all else is at 0 K. With the Fermi level less than 2.70 eV above the valence-band top its energy is below zero, so it would form until it had pushed the Fermi level back.", "Only the nearest neighbours are listed, so longer bonds may be left out. HSE06 often makes so wide a gap too narrow, by a few tenths of an eV or, in the widest, by over 2 eV, so levels may lie further from one edge or both than is given, and one just inside the true gap may be missed. The edges' error also passes into the formation energies of charged states, and of those with a shallow or localised carrier."], "on_the_method": {"known_error": "Twenty donors' levels were 0.15 eV from measured ones on average, but the seven deeper than 0.1 eV were 0.4 off and the worst 1.4; formation energies were 0.5 eV off for Schottky and Frenkel pairs, nearly all in halides, and a like calculation of neutral oxygen vacancies was 0.8 eV off."}}, "run_times": {"this_property": ["Our DFT code, r²SCAN single point (12 atoms, 64 k-points): 11 s on 4 vCPUs (AMD EPYC).", "Our DFT code, HSE06 single point (12 atoms, 64 k-points): 28 s on 16 vCPUs (AMD EPYC).", "Our DFT code, r²SCAN single point with band energies (12 atoms, 126 k-points, bands at 4 k-points): 13 s on 4 vCPUs (AMD EPYC).", "Our DFT code, r²SCAN DFPT Γ-point phonons, permittivity and Born charges with their ground state (12 atoms, 96 k-points, further k-points of its own for the field's response): 83 s on 16 vCPUs (AMD EPYC).", "pydefect, finite-size charge corrections, 9 runs: 2 to 3 s each on 4 vCPUs (AMD EPYC), summing to 23 s.", "Its runs, timed or not, include those on the perfect crystal, and any on an element, but not those behind its hull of competing phases."]}}